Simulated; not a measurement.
{"formula": "V3Cr5", "space_group": "P4/mmm", "property": "relaxed structure and formation energy", "method": {"name": "r²SCAN", "program": "dft", "known_error": "On magnetic metals in our tests, it missed measured formation enthalpies by 0.08 eV per atom and volumes by 2% on average. Its competing phases and elements may have used any of our builds. Put on one zero, their energies agreed within 0.13 meV per atom in nine of ten, but about one magnetic run in fifty ended in another state."}, "notes": ["A learned potential took the relaxation's first steps, and DFT finished it. No distortion of lower symmetry was looked for, except any that an order of spins or orbitals brings, so the crystal may be unstable against one.", "The hull is built from a list of measured and predicted phases of these elements, in the same method. Most of those were relaxed by a learned potential and then loosely by DFT, which in a few left the potential's cell as it was.", "In our tests the cohesive energies of 22 transition metals missed by 0.4 eV per atom on average, and a compound carries its elements' errors in proportion.", "The states at the Fermi level are averaged over about 0.1 eV.", "A label such as V1 counts that element's sites, in the structure's order.", "The formation energy is relative to bcc V and antiferromagnetic bcc Cr.", "Our list of phases has no other structure of this formula, so none was compared.", "r²SCAN puts the magnetic metals Cr, Fe and Co too low in energy beside many of their compounds, so one that has been made can seem unstable, most of all where that element is among its competing phases. In our tests, the formation energies of CoSb, Co₂P, Zr₂Co, HfCo₂, FeGe, FeSi and Cr₃Si lay about 0.1 to 0.2 eV per atom above measured ones, but those of Pt's alloys with Cr or Fe (CrPt₃, FePt, FePt₃ and Fe₃Pt) lay about as far below.", "r²SCAN can give a metal moments that are too large, or that the real one lacks, and can choose the wrong order."], "values": {"formation_energy_eV_per_atom": 0.028, "energy_above_hull_meV_per_atom": 28, "cohesive_energy_eV_per_atom": 3.9, "band_gap_eV": 0.0, "states_at_fermi_level_per_eV_per_atom": 0.72, "unenhanced_sommerfeld_coefficient_mJ_per_K2_per_mol_of_atoms": 1.7, "density_g_per_cm3": 6.72, "volume_Å3_per_atom": 12.75, "magnetic_order": "ferrimagnetic", "kind_of_order_is_decided_in_this_method": true, "net_moment_μB_per_formula_unit": 0.67, "dimensions_of_bonding": 3, "is_polar": false, "nearest_neighbours_Å": {"Cr–Cr": 2.52, "V–Cr": 2.53}, "neighbours": {"V1": "10 Cr (8 at 2.56 and 2 at 2.94 Å) and 4 V at 2.94 Å", "V2": "9 Cr (4 at 2.53, 4 at 2.58 and 1 at 2.97 Å) and 5 V (1 at 2.89 and 4 at 2.94 Å)", "Cr1": "8 V at 2.53 Å and 6 Cr (4 at 2.94 and 2 at 2.98 Å)", "Cr2": "9 Cr (4 at 2.52, 4 at 2.94 and 1 at 2.98 Å) and 5 V (4 at 2.58 and 1 at 2.94 Å)", "Cr3": "9 Cr (4 at 2.52, 4 at 2.94 and 1 at 3.01 Å) and 5 V (4 at 2.56 and 1 at 2.97 Å)"}, "lowest_mixture_of_other_formulas": [{"formula": "Cr", "share_of_atoms": 0.625}, {"formula": "V", "share_of_atoms": 0.375}], "energy_above_that_mixture_meV_per_atom": 28}, "structure": {"cell": {"a": 2.936, "c": 11.833}, "sites": [["V", "1a", 0, 0, 0], ["V", "2h", 0.5, 0.5, 0.3778], ["Cr", "1b", 0, 0, 0.5], ["Cr", "2g", 0, 0, 0.2482], ["Cr", "2h", 0.5, 0.5, 0.1271]], "relaxed_in": "r²SCAN", "before_relaxation": {"source": "a calculated one from the Open Quantum Materials Database", "space_group": "P4/mmm", "cell": {"a": 2.874, "c": 11.545}, "sites": [["V", "1a", 0, 0, 0], ["V", "2h", 0.5, 0.5, 0.3751], ["Cr", "1b", 0, 0, 0.5], ["Cr", "2g", 0, 0, 0.246], ["Cr", "2h", 0.5, 0.5, 0.1274]]}}, "notes_on_the_results": {"notes": ["The relaxed crystal is itself among the listed phases, one from OQMD."]}, "run_times": {"relaxation_and_ground_state": ["The learned potential PET-OMat, first guess at the structure, which DFT may not use (8 atoms): 10 s on 4 vCPUs (AMD EPYC).", "r²SCAN single point, 2 runs (8 atoms, spin-polarised): 47 s (98 k-points) and 47 s (256 k-points, light settings) on 4 vCPUs (AMD EPYC).", "r²SCAN relaxation, 3 runs (8 atoms, spin-polarised): from 12 s (392 k-points, 6 steps) to 22 s (392 k-points, 8 steps) on 16 vCPUs (AMD EPYC), summing to 49 s.", "r²SCAN relaxation (8 atoms, 392 k-points, 6 steps): 19 s on 4 vCPUs (AMD EPYC).", "r²SCAN single point, 84 runs: from 7 s (8 atoms, 288 k-points, light settings) to 59 s (8 atoms, 864 k-points, spin-polarised) on 4 vCPUs (AMD EPYC), summing to 31 min.", "r²SCAN single point with band energies (8 atoms, 864 k-points, bands at 207 k-points, spin-polarised): 14 s on 16 vCPUs (AMD EPYC).", "Together these used 2.5 vCPU-hours."]}}